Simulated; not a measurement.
{"formula": "CaSiO3", "space_group": "Imma", "property": "refractive index and optical absorption", "method": {"name": "r²SCAN by independent particles, moved to HSE06's gap, without excitons, local fields, phonons or spin–orbit coupling", "program": "dft", "known_error": "In our tests on 54 crystals with direct gaps over 1.2 eV, it missed the refractive index measured below the gap by 3% on average, while Abbe numbers were about a quarter too high, and absorption near the edge was often only half the measured."}, "notes": ["The remaining notes are on the crystal's structure and ground state.", "The gap in r²SCAN is typically 20 to 30% too narrow, by our tests."], "caution": "The crystal's structure or ground state is in some doubt; see the notes after the results.", "structure": {"cell": {"a": 5.051, "b": 7.124, "c": 5.062}, "sites": [["Ca", "4e", 0, 0.25, 0.5005], ["Si", "4a", 0, 0, 0], ["O", "4e", 0, 0.25, 0.0295], ["O", "8g", 0.25, 0.515, 0.25]], "relaxed_in": "r²SCAN", "starting_structure": "a guess, made by putting other elements into a known structure and scaling its cell"}, "values": {"refractive_index_at_long_wavelengths": 1.84, "electronic_permittivity": 3.39, "refractive_index_at_589_nm": 1.86, "birefringence_at_long_wavelengths": 0.005, "birefringence_at_589_nm": 0.005, "abbe_number": 72, "onset_of_direct_absorption_at_1_per_μm_eV": 6.99, "onset_above_band_gap_eV": 1.0, "onset_of_direct_absorption_at_10_per_μm_eV": 8.23, "direct_absorption_at_589_nm_per_μm": 0, "efficiency_of_an_ideal_solar_cell_0.5_μm_thick_by_direct_absorption_percent": 0.0}, "measured": ["Measured on CaSiO3 (β, wollastonite, P-1): refractive index 1.61.", "Measured on CaSiO3 (pseudowollastonite): refractive index 1.615 (at 589 nm, anisotropic crystal).", "Measured on CaSiO3 (wollastonite, P-1): refractive index 1.65 (average index).", "Measured on CaSiO3 (wollastonite, P-1): size of the birefringence 0.014 (single crystal, at 589 nm).", "Measured on CaSiO3 (wollastonite, P-1): size of the birefringence 0.014 (at 589 nm, gamma minus alpha)."], "ground_state": {"method": "r²SCAN", "program": "dft", "energy_above_hull_meV_per_atom": 194, "magnetic_order": "none"}, "notes_on_the_results": {"notes": ["Every transition is moved up by 0.97 eV, which makes the least direct gap 5.99 eV, as in HSE06. That is also its band gap.", "The transition across r²SCAN's least direct gap, at Γ, is forbidden or nearly so: its Kane energy 2|p|²/m is under 0.01 eV. The first transition at that point whose mean Kane energy is 1 eV or more lies 1.00 eV higher.", "Direct absorption that is under 1 per μm, but can still matter in a thick piece, begins at the least direct gap of 5.99 eV.", "The polarisations' onsets lie close together: their spread, from where one reaches 1 per μm to where all do, is 0.04 eV.", "Up to 13 eV, the mean ε₂, smoothed, has a peak of 5.3 at 9.4 eV.", "The onsets share the error of HSE06's gap. In our tests on crystals other than halides to which it gave 4 to 6 eV, HSE06 missed 14 measured band gaps by 0.4 eV on average, nearly always too narrow, and 28 edges of absorption by as much, either way.", "The remaining notes are on the crystal's structure and ground state.", "The crystal's relaxation began in space group Pnma with 20 atoms in the primitive cell, and ended within 0.03 Å of the higher symmetry of space group Imma.", "The crystal lies 194 meV per atom above another structure of this formula, a measured one (COD 9005777) in space group P-1."]}, "run_times": {"this_property": ["HSE06 single point (10 atoms, 4×4×4 k-mesh): 7 s on 16 vCPUs (Intel Xeon).", "r²SCAN single point with independent-particle optics, 2 runs (10 atoms, 192 k-points): 11 s (1 k-point for the optics, 27 empty bands) and 3.2 min (34 empty bands) on 4 vCPUs (Intel Xeon).", "Together these used 15 vCPU-minutes."]}}